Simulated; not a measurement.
{"material": "Im-3m Nb(110) on R-3m Bi(0001)", "family": "joints between two conductors", "design": {"substrate": "Bi", "film": "Nb", "fit": 1}, "method": "One abrupt interface between two stoichiometric slabs in vacuum, at 0 K, with the film strained to the substrate. Each crystal was relaxed beforehand in r²SCAN+rVV10 in VASP. The learned potential PET-MAD ranked its faces and endings, and with D3 chose the arrangement, and but for a ferromagnet set the film's thinning and inner displacements and each slab's far face, which DFT holds as they are. r²SCAN+rVV10 in our DFT code (PAW, 480 eV, dipole correction) relaxed up to 6 Å on each side of the interface, and the same atoms of each slab alone, for up to three pairs of endings. The values are those of the pair with the highest work of separation less what its two cuts cost in the potential.", "check_against_measurements": {"summary": "The works were compared with published values for 30 pairs. The 6 pairs of solid elements, whose values rest on estimated surface energies, were 0.27 J/m² off (root mean square), but the 24 of a metal on a carbide, nitride or boride, mostly measured as liquid drops and then raised by 28% (the median by which the solid metals' calculated surface energies exceed their liquids' measured surface tensions), were 1.3 J/m² too high on average, and their differences hardly beat predicting none (1.15 against 1.26 J/m²). The work functions of 41 faces, nearly all of elements, were 0.31 eV off, and 0.11 eV too low on average. Works between other compounds, and the distance, are unchecked. About a fifth of the library was added after this comparison: most of its magnets, ordered alloys and semimetals, every crystal of over 24 atoms, and those with Pr, Nd or a noble gas.", "properties": {"work of separation": {"bar": "missed, with an error in a change of 1.18 J/m², against a bar of 0.45 and 1.44 for predicting no change", "least_change_taken_as_resolved": "1.45 J/m²"}, "contact potential": {"bar": "missed, with an error in a change of 0.41 eV, against a bar of 0.30 and 0.82 for predicting no change", "least_change_taken_as_resolved": "0.45 eV"}}}, "warnings": ["Nothing tests whether the two crystals would react, or whether this interface could be grown. Other faces, endings or oxygen contents can give very different values."], "substrate": {"formula": "Bi", "space_group": "R-3m", "lattice_lengths_A": [4.524, 4.524, 12.052], "face": "(0001)", "cells_in_the_ending": 1, "outer_planes_before_relaxing": "Bi, Bi at 1.6 Å", "bare_work_function_eV": 4.07}, "film": {"formula": "Nb", "space_group": "Im-3m", "lattice_lengths_A": [3.294, 3.294, 3.294], "face": "(110)", "cells_in_the_ending": 1, "outer_planes_before_relaxing": "Nb, Nb at 2.3 Å", "bare_work_function_eV": 4.69}, "fit": "7 cells of Nb(110) on 3 of Bi(0001), with [1-10] along [1-210], in 53.2 Å² and 53 atoms; the film is strained by +1.9% and −2.9% in the plane and +1.3% along its normal", "values": {"work_of_separation_J_per_m2": 1.42, "shortest_distance_across_A": 2.81, "contact_potential_eV": 0.61}, "standard_errors": {}, "definitions": {"work_of_separation_J_per_m2": "The energy to part the interface into two relaxed slabs, with the film still strained.", "shortest_distance_across_A": "The shortest distance between an atom of the substrate and one of the film.", "contact_potential_eV": "The film's work function less the substrate's, on the bare faces that join."}, "search": ["the learned potential PET-MAD, with D3's dispersion, relaxed 32 placings, and has a work of separation of 1.48 J/m² for this one", "Bi ends, before relaxing and in one cell of its face, in Bi, Bi at 1.6 Å"], "other_endings": [], "bonding": "shortest distance across 2.81 Å (Nb–Bi, the film's atom first); contacts within 1.17 times their covalent radii and 0.7 Å of both atoms' shortest: Nb–Bi 16.9 per nm² at 2.81–3.39 Å", "structure": {"cell_A": [[4.524, 0.0, 0.0], [-2.262, 11.753, 0.0], [0.0, 0.0, 34.56]], "symbols": "Bi Bi Bi Bi Bi Bi Bi Bi Bi Bi Bi Bi Bi Bi Bi Bi Bi Bi Nb Nb Nb Nb Nb Nb Nb Nb Nb Nb Nb Nb Nb Nb Nb Nb Nb Nb Nb Nb Nb Nb Nb Nb Nb Nb Nb Nb Nb Nb Nb Nb Nb Nb Nb", "substrate_atoms": 18, "positions_from_the_learned_potential_A": [[-0.01, 2.62, 6.51], [2.25, 3.92, 8.11], [2.26, 1.3, 10.66], [-0.01, 2.63, 12.28], [2.25, 11.74, 14.45], [2.26, 1.3, 16.1], [2.26, 6.53, 6.51], [-0.01, 7.84, 8.11], [-0.0, 5.22, 10.66], [2.26, 6.56, 12.32], [2.26, 3.93, 14.49], [-0.02, 5.09, 16.26], [-0.01, 10.45, 6.51], [4.52, 0.01, 8.11], [2.26, 9.14, 10.66], [-0.0, 10.4, 12.29], [-0.0, 7.82, 14.61], [2.25, 9.29, 16.26], [-0.07, 3.03, 28.05], [-0.07, 1.36, 25.8], [-0.07, 3.04, 23.42], [-0.07, 1.35, 21.06], [-0.07, 3.02, 18.72], [2.19, 1.35, 28.05], [-0.07, 11.43, 25.8], [2.19, 1.36, 23.42], [-0.08, 11.4, 21.05], [2.19, 1.36, 18.9], [2.19, 11.43, 28.05], [2.19, 9.75, 25.8], [2.19, 11.43, 23.42], [2.19, 9.78, 21.01], [2.19, 11.46, 18.6], [-0.07, 9.75, 28.05], [-0.07, 8.07, 25.8], [-0.07, 9.75, 23.42], [-0.07, 8.09, 21.09], [-0.06, 9.76, 18.7], [2.19, 8.07, 28.05], [2.19, 6.39, 25.8], [2.19, 8.07, 23.42], [2.19, 6.38, 21.08], [2.19, 8.06, 18.86], [-0.07, 6.39, 28.05], [-0.07, 4.71, 25.8], [-0.07, 6.39, 23.42], [-0.07, 4.71, 21.02], [-0.07, 6.45, 18.81], [2.19, 4.71, 28.05], [2.19, 3.03, 25.8], [2.19, 4.72, 23.42], [2.19, 3.07, 21.07], [2.19, 4.71, 18.7]], "relaxed_positions_A": [[-0.01, 2.62, 6.51], [2.25, 3.92, 8.11], [2.26, 1.3, 10.66], [-0.01, 2.66, 12.3], [2.26, 11.74, 14.45], [2.26, 1.28, 16.13], [2.26, 6.53, 6.51], [-0.01, 7.84, 8.11], [-0.0, 5.22, 10.66], [2.25, 6.6, 12.36], [2.25, 3.87, 14.5], [-0.03, 5.06, 16.33], [-0.01, 10.45, 6.51], [4.52, 0.01, 8.11], [2.26, 9.14, 10.66], [-0.01, 10.43, 12.3], [0.0, 7.75, 14.65], [2.23, 9.32, 16.29], [-0.07, 3.04, 28.07], [-0.07, 1.36, 25.82], [-0.07, 3.04, 23.44], [-0.07, 1.35, 21.1], [-0.07, 2.98, 18.77], [2.19, 1.36, 28.07], [-0.07, 11.44, 25.82], [2.19, 1.36, 23.44], [-0.07, 11.4, 21.09], [2.18, 1.37, 18.94], [2.19, 11.43, 28.07], [2.19, 9.76, 25.82], [2.19, 11.44, 23.44], [2.18, 9.78, 21.07], [2.18, 11.46, 18.68], [-0.07, 9.75, 28.07], [-0.07, 8.08, 25.82], [-0.07, 9.76, 23.44], [-0.07, 8.1, 21.14], [-0.07, 9.71, 18.75], [2.19, 8.07, 28.07], [2.19, 6.4, 25.82], [2.19, 8.08, 23.44], [2.19, 6.37, 21.13], [2.19, 8.02, 18.88], [-0.07, 6.4, 28.07], [-0.07, 4.72, 25.82], [-0.07, 6.4, 23.44], [-0.07, 4.7, 21.07], [-0.07, 6.46, 18.87], [2.19, 4.72, 28.07], [2.19, 3.04, 25.82], [2.19, 4.72, 23.44], [2.19, 3.08, 21.11], [2.2, 4.7, 18.73]], "largest_force_eV_per_A": 0.028}, "run_times": ["structure search with the learned potential PET-MAD and D3 (53 atoms): 99 s on 16 vCPUs (AMD EPYC).", "r²SCAN+rVV10 relaxation of a slab in our DFT code, 3 runs (18 to 53 atoms): 18 to 135 s each on 16 vCPUs (AMD EPYC, Intel Xeon).", "r²SCAN+rVV10 single point of a slab in our DFT code, 3 runs (18 to 53 atoms): 62 to 76 s each on 16 vCPUs (AMD EPYC)."]}